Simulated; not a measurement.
{"formula": "La2In3Sn3", "space_group": "Pmmm", "property": "optical response and colour of a metal", "method": {"name": "r²SCAN", "program": "dft", "known_error": "In our tests on 21 metals, its reflectance near 633 nm missed the measured one by 4 percentage points in the median, but by 19 to 28 in copper, TiN and AuAl₂, and in an earlier test by 38 in VN."}, "notes": ["The spectrum is that of independent particles, without local fields or spin–orbit coupling. The free electrons' damping isn't calculated, but taken as 0.1 eV. The transitions between bands are smeared by 0.1 eV, and their lifetimes, which would smooth peaks and dips, are left out.", "A reflectance is a flat surface's at normal incidence, and the colour is that of its mirror reflection in daylight. They and ε are means over polarisations. The film is free-standing and has that mean ε, and the sunlight is AM1.5G. The sphere is far smaller than the wavelength, and a value for a range is a mean over photon energy.", "r²SCAN misplaces the f levels of La, so the transitions from or to them are unreliable.", "The lowest plasmon is taken as the first energy at which ε₁ rises through zero with an ε₂ under 2, or under 5 if that zero is sharp. The strongest peak of energy loss can lie far higher. Over 8 eV ε₁ often grazes zero, so the plasmon can be many eV wide, and another zero could have counted. Its energy hasn't been tested against measurement."], "structure": {"cell": {"a": 4.78, "b": 4.86, "c": 9.428}, "sites": [["La", "2q", 0, 0, 0.2527], ["In", "1e", 0, 0.5, 0], ["In", "2t", 0.5, 0.5, 0.2455], ["Sn", "1b", 0.5, 0, 0], ["Sn", "1d", 0.5, 0, 0.5], ["Sn", "1g", 0, 0.5, 0.5]], "relaxed_in": "r²SCAN", "starting_structure": "a calculated one from the Materials Project"}, "values": {"unscreened_plasma_energy_of_free_electrons_eV": 5.91, "polarisation_of_plasmon_and_onset": "none, as they are those of the mean ε", "lowest_plasmon_eV": 12.67, "interband_onset_eV": null, "reflectance_percent": {"450 nm": 64, "550 nm": 70, "633 nm": 72, "650 nm": 72}, "permittivity_at_633_nm": {"ε1": -17, "ε2": 21}, "interband_ε2": {"0.5 eV": 93, "0.75 eV": 57, "1 eV": 41, "1.25 eV": 33, "1.5 eV": 29, "2 eV": 19, "3 eV": 10, "5 eV": 7.4}, "plasmonic_quality_−ε1/ε2_at_633_nm": 0.8, "colour_CIELAB": {"L*": 87, "a*": 0, "b*": 5, "C*": 5}, "sunlight_absorbed_by_an_opaque_piece_percent": 26, "daylight_through_a_10_nm_film_percent": 23, "width_of_hyperbolic_range_eV": 0.0, "absorption_of_a_small_sphere_in_water_um2_per_um3": {"400 to 700 nm": 15, "700 to 1350 nm": 3.2}, "mean_interband_ε2_from_800_to_2500_nm": 47}, "ground_state": {"method": "r²SCAN", "program": "dft", "energy_above_hull_meV_per_atom": 0, "magnetic_order": "none"}, "notes_on_the_results": {"notes": ["The free electrons' plasma energy is 5.91 eV (5.9 along a, 5.9 along b and 6.0 along c). With the transitions between bands, the lowest plasmon lies at 12.67 eV, where the mean ε₁ rises through zero and ε₂, with the free electrons' part, is 0.24.", "The mean ε₂ of the transitions between bands is already over 1 at 0.3 eV, the lowest energy that is looked at, so no onset is given. A clear window, in which it stays under 1 just above the plasmon, is looked for only where the plasmon lies under 5 eV.", "At 633 nm, depending on the polarisation, it reflects 72% along a, 73% along b and 71% along c, a contrast of 2 points.", "The absorption of a small sphere of it in water has no strong, clear peak between 0.5 and 5 eV, but rises to 73 μm² per μm³ by 5 eV. The sphere's plasmon needs ε₁ near −3.5 and a small ε₂."]}, "run_times": {"this_property": ["r²SCAN single point with independent-particle optics (8 atoms, 294 k-points, 85 empty bands): 36 min on 4 vCPUs (AMD EPYC)."]}}